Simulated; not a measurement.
{"formula": "CaNiRuO6", "space_group": "C2", "property": "magnetic ground state among collinear orders", "method": {"name": "r²SCAN+U (U = 2.4 eV on Ni)", "program": "dft", "known_error": "On oxides and halides with a U in our tests, it told rightly whether a magnet has a net moment or is an antiferromagnet in 158 of 184, missed measured ordered moments by 0.3 μB on average, and gave an order to 10 of 11 that really have none. Its competing phases and elements may have used one too. Put on one zero, their energies agreed within 0.13 meV per atom in nine of ten, but about one magnetic run in fifty ended in another state."}, "notes": ["The moments are spins alone, and a site's is that within a sphere whose radius is about 0.4 of its atom's shortest bond. That holds only a third to three quarters of a 4d or 5d ion's spin.", "A label such as O1 counts that element's sites, in the structure's order.", "The polarisation is averaged over about 0.1 eV."], "caution": "Some of these results are doubtful; see the notes after them.", "values": {"magnetic_order": "ferromagnetic", "kind_of_order_is_decided_in_this_method": false, "net_moment_μB_per_formula_unit": 2.0, "magnetisation_T": 0.22, "site_moments_μB": {"Ni": 0.08, "Ru": 0.97, "O1": 0.08, "O2": 0.13}, "spin_polarisation_at_fermi_level_percent": 100, "whole_band_gap_of_the_insulating_spin_eV": 1.33, "list_of_orders": [{"order": "parallel spins", "energy_meV_per_magnetic_atom": 0}, {"order": "spins opposed in none of the Ru–Ru pairs at 4.92 Å, none at 4.98 Å and all at 5.03 Å", "energy_meV_per_magnetic_atom": 0.1}, {"order": "spins opposed in none of the Ru–Ru pairs at 4.92 Å, all at 4.98 Å and all at 5.03 Å", "energy_meV_per_magnetic_atom": 14.5}, {"order": "spins opposed in all of the Ru–Ru pairs at 4.92 Å, half at 4.98 Å and all at 5.03 Å", "energy_meV_per_magnetic_atom": 17.5}]}, "structure": {"cell": {"a": 4.921, "b": 8.664, "c": 5.03, "beta": 90.94}, "sites": [["Ca", "2a", 0, 0, 0], ["Ni", "2b", 0, 0.3357, 0.5], ["Ru", "2b", 0, 0.6649, 0.5], ["O", "4c", 0.1276, 0.4977, 0.2947], ["O", "4c", 0.1879, 0.8183, 0.2918], ["O", "4c", 0.1835, 0.1946, 0.2924]], "relaxed_in": "r²SCAN+U (U = 2.4 eV on Ni)", "starting_structure": "a calculated one from the Alexandria database"}, "ground_state": {"method": "r²SCAN+U", "program": "dft", "energy_above_hull_meV_per_atom": 84}, "notes_on_the_results": {"notes": ["By their coarse meshes of k-points, the list's energies can be several meV off.", "The magnetic order is undecided, since the lowest states are too close to rank with confidence. One of them has opposed spins and no net moment, and the values are for another.", "This is the lowest state found from 12 collinear starts. The list's distances and energies, per Ru, are from rougher runs with fewer k-points, on the structure relaxed from parallel spins. With the two compared states relaxed and with the full k-points, the best other state lies within 0.1 meV per Ru of it. The list leaves out further states, from +22 up.", "It is a half-metal, with its gap in the minority spin.", "The crystal comes out as a metal with its U, which suits insulators: a U favours moments, and an order of charges or orbitals that would open a gap can be missed.", "The ground state leaves out spin–orbit coupling, which is strong on Ru, and can change or remove the moments, and with them the order and any gap."]}}